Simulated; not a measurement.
{"formula": "MnV3O9", "space_group": "C2/c", "property": "refractive index and optical absorption", "method": {"name": "r²SCAN+U by independent particles, moved to HSE06's gap, without excitons, local fields, phonons or spin–orbit coupling", "program": "dft", "known_error": "We have no test on magnets, and in our tests on 54 other crystals with direct gaps over 1.2 eV, it missed the refractive index measured below the gap by 3% on average."}, "notes": ["In a magnet one shift for all transitions is crude, and those within an ion's own shell, which colour many such crystals, are missing.", "The onsets share the error of HSE06's gap. In our tests on 44 magnetic insulators of 3d metals, HSE06 missed the measured gap, mostly an edge of absorption, by 0.7 eV on average, and was usually too wide.", "The remaining notes are on the crystal's structure and ground state.", "In our tests on oxides, the gap in r²SCAN with a U missed measured ones by 0.5 eV on average, and was about as often too wide as too narrow.", "r²SCAN+U can choose the wrong magnetic order, or give one to a crystal that really has none."], "structure": {"cell": {"a": 14.047, "b": 6.94, "c": 10.158, "beta": 127.87}, "sites": [["Mn", "4c", 0.25, 0.25, 0], ["V", "4e", 0, 0.4785, 0.25], ["V", "8f", 0.1234, 0.0982, 0.1901], ["O", "4a", 0, 0, 0], ["O", "8f", 0.0742, 0.3299, 0.2011], ["O", "8f", 0.103, 0.3851, 0.9133], ["O", "8f", 0.1595, 0.0418, 0.8504], ["O", "8f", 0.237, 0.1235, 0.1865]], "relaxed_in": "r²SCAN+U (U = 1.7 eV on Mn and 1 eV on V)", "starting_structure": "a calculated one from the Alexandria database"}, "values": {"refractive_index_at_long_wavelengths": 2.09, "electronic_permittivity": 4.36, "refractive_index_at_589_nm": 2.2, "refractive_index_at_589_nm_by_polarisation": {"along b": 2.19, "nearly perpendicular to the ab plane": 2.19, "at 7° from a": 2.23}, "birefringence_at_long_wavelengths": 0.049, "birefringence_at_589_nm": 0.04, "abbe_number": null, "onset_of_direct_absorption_at_1_per_μm_eV": 2.7, "onset_above_band_gap_eV": 0.03, "onset_of_direct_absorption_at_10_per_μm_eV": 3.66, "direct_absorption_at_589_nm_per_μm": 0, "efficiency_of_an_ideal_solar_cell_0.5_μm_thick_by_direct_absorption_percent": 8.1}, "ground_state": {"method": "r²SCAN+U", "program": "dft", "energy_above_hull_meV_per_atom": 10, "magnetic_order": "antiferromagnetic"}, "notes_on_the_results": {"notes": ["Every transition is moved up by 1.27 eV, which makes the least direct gap 2.66 eV, as in HSE06. That is also its band gap.", "The transition across r²SCAN+U's least direct gap is forbidden or nearly so: its Kane energy 2|p|²/m is under 0.01 eV. The first transition at that point whose mean Kane energy is 1 eV or more lies 2.33 eV higher.", "Some polarisation reaches 1 per μm at 2.68 eV, and at 3.60 eV all of them do, a spread of 0.92 eV. The first polarisation lies at 9° from c and the last at 48° from c, 57° apart. In between, the strongest absorption falls back to 0.23 per μm, at 3.34 eV.", "Up to 10 eV, the mean ε₂, smoothed, has peaks of 1.0 at 2.9 eV and 6.1 at 5.2 eV.", "The mean index rises by 0.1345 from 656 to 486 nm, for an Abbe number of 9.0, which doesn't count, since the crystal absorbs at or near those wavelengths.", "Sunlight (AM1.5G) offers 4.4 mA/cm² above the band gap of 2.66 eV, of which a film 500 nm thick on a mirror, with no reflection at its front, absorbs 3.7. With only the radiative loss of a perfect absorber with that gap, a film's efficiency would be 8.1%."]}, "run_times": {"this_property": ["HSE06 single point with band energies (52 atoms, 12 k-points, bands at 6 k-points, spin-polarised): 2.1 min on 32 vCPUs (AMD EPYC).", "r²SCAN+U single point with independent-particle optics, 2 runs (52 atoms, 54 k-points, spin-polarised): 3.6 min (1 k-point for the optics, 147 empty bands) and 2.2 h (243 empty bands) on 16 vCPUs (AMD EPYC).", "Together these used 37 vCPU-hours."]}}